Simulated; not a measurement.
{"formula": "KAsSe2", "space_group": "Cc", "property": "relaxed structure and ground state", "method": {"name": "MS2", "program": "VASP 6.6.1", "in_general": "The crystal is relaxed with density functional theory in VASP, a plane-wave PAW code, using MS2, a meta-GGA functional, with spin. DFT starts from a learned potential's guess (PET-MAD or PET-OMat) where that lies near the starting structure, and from the starting structure too where the guess goes far. A few collinear magnetic orders are tried wherever a moment survives, and the relaxation keeps the starting symmetry unless such an order lowers it. All this is at 0 K, for perfectly ordered crystals, without zero-point energy, spin–orbit coupling, a Hubbard U or long-range dispersion forces. VASP gives the energies, forces and stresses, and our own optimiser moves the atoms and the cell, with the stress corrected for the finite cutoff. In our tests, runs on one structure settled in states up to 0.17 eV per atom apart, and volumes were up to 8% too small.", "caveats": ["It is sometimes given in P1, a subgroup of this structure's Cc."]}, "structure": {"cell": {"a": 7.819, "b": 10.883, "c": 12.653, "beta": 107.32}, "sites": [["K", "4a", 0, 0.0135, 0], ["K", "4a", 0.0625, 0.2762, 0.7611], ["As", "4a", 0.0162, 0.4228, 0.4442], ["As", "4a", 0.0756, 0.3502, 0.1756], ["Se", "4a", 0.3082, 0.4904, 0.211], ["Se", "4a", 0.3432, 0.2191, 0.0011], ["Se", "4a", 0.3543, 0.0485, 0.7478], ["Se", "4a", 0.3973, 0.1181, 0.483]], "relaxed_in": "MS2", "starting_structure": "a calculated one from the Materials Project", "before_relaxation": {"space_group": "Cc", "cell": {"a": 7.836, "b": 10.796, "c": 12.763, "beta": 107.81}, "sites": [["K", "4a", 0, 0.014, 0], ["K", "4a", 0.0596, 0.2744, 0.7615], ["As", "4a", 0.0119, 0.4261, 0.4442], ["As", "4a", 0.0746, 0.3511, 0.1783], ["Se", "4a", 0.3071, 0.4932, 0.2112], ["Se", "4a", 0.3431, 0.2189, 0.0012], ["Se", "4a", 0.3488, 0.0459, 0.7471], ["Se", "4a", 0.3921, 0.1241, 0.4842]]}}, "values": {"volume_Å3_per_atom": 32.12, "density_g_per_cm3": 3.51, "formation_energy_eV_per_atom": -0.672, "band_gap_eV": 1.93, "least_direct_gap_eV": 2.01, "magnetic_order": "none"}, "measured": ["Measured at an unlisted temperature: a = 7.750 Å, b = 10.576 Å, c = 12.627 Å and β = 107.87° (Sheldrick and Häusler, Zeitschrift für anorganische und allgemeine Chemie 561, 139, 1988; COD 1540955). The relaxed volume is 4.3% larger. In the measured cell, the relaxed fractional coordinates put every atom within 0.13 Å of its measured place."], "notes_on_the_results": {"notes": ["Relaxed KAsSe₂: space group Cc, 16 atoms in the primitive cell, 32.12 Å³ per atom, 3.51 g/cm³", "Neighbours: K1 has 7 Se (6 at 3.43 to 3.58 and 1 at 4.08 Å) and 1 As at 3.70 Å [2 more As at 4.24 to 4.36 Å]. K2 has 7 Se at 3.23 to 3.61 Å and 1 As at 3.89 Å [2 more As at 4.09 to 4.21 Å]. As1 and As2 have 3 Se at 2.30 to 2.45 Å and 1 K at 3.70 to 3.89 Å. Se1 and Se2 have 1 As at 2.30 to 2.31 Å and 4 K at 3.23 to 3.52 Å. Se3 has 2 As at 2.45 Å (96° apart) and 3 K (1 at 3.36, 1 at 3.41 and 1 at 3.58 Å). Se4 has 2 As at 2.43 and 2.44 Å (101° apart) and 3 K (1 at 3.49, 1 at 3.61 and 1 at 4.08 Å).", "Formation energy: −0.672 eV per atom, from bcc K (space group Im-3m), grey As (space group R-3m) and trigonal Se (space group P3_121).", "Magnetism: no moments survive from a start with parallel spins.", "Band gap (MS2): 1.93 eV, indirect, from a point near k = (0, 0.3, 0) to the zone-boundary point k = (0, 1, 0). The least direct gap is 2.01 eV, at the zone-boundary point k = (0, 1, 0). Here k is in the reciprocal axes of the conventional cell."]}, "run_times": {"this_calculation": ["The learned potential PET-MAD, first guess at the structure, which DFT may not use (16 atoms): 12 s on 4 vCPUs (Intel Xeon).", "VASP, MS2 single point (16 atoms, 12 k-points, spin-polarised, light settings): 6.3 min on 4 vCPUs (AMD EPYC).", "VASP, MS2 single point (16 atoms, 45 k-points): 2.7 min on 16 vCPUs (AMD EPYC).", "The learned potential PET-OMat, finite-difference Hessian to precondition DFT's relaxation (16 atoms): 15 s on 4 vCPUs (Intel Xeon).", "VASP, MS2 relaxation (16 atoms, 12 k-points, 5 steps): 6.2 min on 16 vCPUs (AMD EPYC).", "VASP, MS2 single point with band energies (16 atoms, 24 k-points, bands at 132 k-points): 17 min on 16 vCPUs (AMD EPYC).", "Together these used 7.4 vCPU-hours."]}}